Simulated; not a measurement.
{"title": "First ligand exchange, on α-cristobalite SiO₂(101) with 4.9 single silanols per nm²: SiH₂I₂ binds at O–H and loses I as HI, helped by one MeNH₂ from the gas, which leaves bound to the hydrogen halide", "sort": "first ligand exchange", "process": "Steps of this sort occur in a precursor's half-cycle of atomic layer deposition. These molecules and this surface are one of many combinations that were calculated for comparison, and need not be a working process.", "equation": "O–H* + SiH₂I₂ + MeNH₂ → O–SiH₂I* + MeNH₂·HI", "notation": "A star marks what is bound to the surface. Energies from the gas include the helping molecule's own adsorption.", "surface": "α-cristobalite SiO₂(101) with 4.9 single silanols per nm²", "molecules": ["SiH₂I₂, diiodosilane", "MeNH₂, methylamine"], "series": [{"series": "on α-cristobalite SiO₂(101) with 4.9 single silanols per nm²: SiH₂L₂ binds at O–H and loses L as HL, helped by one MeNH₂ from the gas, which leaves bound to the hydrogen halide", "what_changes": "the ligand L", "here": "I"}, {"series": "on α-cristobalite SiO₂(101) with 4.9 single silanols per nm²: SiH₂I₂ binds at O–H and loses I as HI, with or without a helper, whose own adsorption counts in energies from the gas", "what_changes": "the helping molecule", "here": "one MeNH₂ from the gas, which leaves bound to the hydrogen halide"}], "method": {"slab": "The slab was cut from the bulk crystal, with two sheets of tetrahedra. Its lowest layers are held at the bulk's places, and their cut bonds are capped with H. Its top was annealed with the learned potential PET-MAD-S 1.6, and r²SCAN+rVV10 then chose among several forms. The cell has r²SCAN+rVV10's own lattice constants. For this record DFT relaxed all but the 40 held atoms of the slab's 112 (Si₃₂H₁₆O₆₄), in a periodic cell of 12.86 by 12.86 Å at 99° (1.63 nm²) that is 25 Å high. Any DFT that went into making the slab beforehand, as for its lattice constants, was done in our DFT code, another plane-wave PAW code.", "dft": "Plane-wave PAW DFT in VASP 6.6.1, with a cutoff of 500 eV, the Γ point alone, Gaussian smearing of 0.01 eV and a dipole correction. Each gas is one molecule in a box, at the same cutoff. The PAW datasets are VASP's C_GW_new, H_GW, I, N_GW_new, O_GW_new and Si, whose projectors are applied in real space on slabs. Structures were converged on r²SCAN+rVV10's own forces, to 0.03 eV/Å unless a doubt says otherwise, by our optimiser, in which a learned potential only chooses the next point. Each energy is then a single point from a fresh start, with its total moment held at a whole number. Where a closed shell on a slab had orbitals that polarise easily, or a narrow gap, a start with opposed moments was tried too, and a triplet if that won, if the gap was narrow or, in r²SCAN+rVV10, if one atom had filled and empty levels close together. A molecule with a small gap was tried at other total moments. Other methods began from r²SCAN+rVV10's moments, and on a slab kept an open shell's total. The lowest state is given, and that search can miss a lower one. The values in HSE06-D3(BJ), rev-vdW-DF2 and RPBE are such single points on r²SCAN+rVV10's structures, and not those methods' own minima or saddles. RPBE has no dispersion term, so can put a state that dispersion binds, as it does a large adsorbed molecule, far too high. Short launches in RPBE start each run, seed its spins, and print the charges of r²SCAN+rVV10's orbitals, which they then hold still. Their energies and forces, of which VASP can warn, aren't used.", "search": "Paths were searched with the potential PET-MAD (PET-MAD-S 1.6, learned from r²SCAN without spin), with D3(BJ) added. From 4 choices of reacting atoms it relaxed 224 poses with the bonds half made, tried to climb from 32 of them to saddles, and drove the bonds from 20 other starts, and found 18 paths, repeats included. A second learned potential made 184 further searches for saddles and relaxed 200 poses of the adsorbed gas. 7 of the lowest paths were then tried in DFT. The record gives one that runs downhill from the gas if there is one, and otherwise the lowest, preferring those without side reactions. Each saddle has a negative curvature in DFT, and was followed down on both sides. A lower path, or another reaction altogether, may exist. Any barrier between the gas and the path's start wasn't searched for in DFT.", "clusters": "A value “on a cluster” is the slab's in HSE06-D3(BJ), plus the named method's less HSE06-D3(BJ)'s on CH11I2NOSi2, which is cut from each structure around the reacting atoms, with H on its 3 cut bonds. A gas is its own cluster. Those runs are PySCF's, all-electron and scalar-relativistic (X2C), with density fitting and no counterpoise correction. The functionals are in x2c-TZVPPall with added diffuse functions, and the VV10 and rVV10 terms are evaluated on densities that were converged without them. CCSD(T) is on restricted Hartree–Fock orbitals in x2c-TZVPPall, with a frozen core, and without the empty natural orbitals that MP2 and HSE06 hardly fill. MP2 adds those orbitals and the step to x2c-QZVPPall with diffuse functions, without extrapolating. Whatever the cluster leaves out, such as most of a molecule's binding by dispersion, stays the hybrid's. As a test of the cut, the change from r²SCAN+rVV10 to HSE06-D3(BJ) in the barrier differs by 0.04 eV between cluster and slab, or 35% of that value. In six other cases, ωB97M-V's values on a cluster lay a mean 0.07 eV (6%) from its values on the whole slab in our DFT code, mostly binding more, and 0.19 eV (25%) for one adsorption.", "zero_point_terms": "They are harmonic, from the vibrations of 15 atoms at and around the reacting bonds, with all the others held. Each is for r²SCAN+rVV10's own states, and needn't suit a method whose value is between others. DFT's are from central differences of 0.03 Å, which soften the turning of an X–H, so that a free H₂'s or HF's reads up to about 200i cm⁻¹. "}, "known_errors": ["This sort of step missed our check against measurements. Against 4 measured apparent activation energies, of silanes with silica's OH and of water with Al–CH₃, with zero-point terms added, r²SCAN+rVV10 was off by 0.27 eV on average (31% of their mean size), and too low in 2. On the same structures the error was 0.26 eV (30%) in HSE06-D3(BJ), 0.28 eV (33%) in rev-vdW-DF2, 0.48 eV (56%) in RPBE. Of 5 differences over 0.3 eV between those cases, r²SCAN+rVV10 had the right sign in 3, and was off by 0.45 eV (55%) on average. One reference was measured in supercritical CO₂, and one is our slope through two measured rates. No barrier of a metal precursor, or on a nitride, was checked. As a rough test of energies, one molecule's ligand exchanges in r²SCAN+rVV10 released this share of a whole cycle's measured heat, which includes the film's condensation: 72% for Al₂O₃. These checks, and any counts of repeated searches, are from calculations in our DFT code, another code. On our DFT code's structures for 81 cases, VASP's barriers and energies differed from that code's by a mean 0.016 eV in r²SCAN+rVV10 (1.4% of their mean size), by 0.009 eV or less in HSE06-D3(BJ) and RPBE (under 1%), and by 0.031 eV in rev-vdW-DF2 (3%). In the 38 quickest of 64 cases that were repeated whole, r²SCAN+rVV10's values differed by a median 0.013 eV (1%). But three of those searches ended with another path or site, and had values up to fourfold, or 1.5 eV, apart.", "In 97 random steps of this kind, searched with one potential, a second search with twice the tries found a path more than 0.1 eV lower, or one with no barrier, in 16, where barriers averaged 0.9 eV. Three slower ones hadn't ended, and neither search can find a mechanism that wasn't among its routes.", "In our DFT code, a finer k-mesh moved barriers and reaction energies by under 0.01 eV on average (under 1%), and by 0.17 eV at most.", "Energies are electronic ones, extrapolated to no smearing, with no zero-point, thermal or entropy terms and no spin–orbit coupling. They hold for this slab and coverage, and the slab's size wasn't varied for this case."], "reacting_bonds": {"site_and_mechanism": "at an OH bonded to one Si, with that group's own hydrogen, with MeNH₂ taking the proton", "bonds_to_form": ["Si113–O98"], "bonds_to_break": ["O98–H102", "Si113–I117"], "pairs_that_the_search_drew_together": ["H102–N119", "H102–I117"]}, "outcome": "Two saddles were found on the path. The path's largest rise is from the path's end to the products apart.", "values": [{"quantity": "barrier", "definition": "The energy of saddle 1 less that of the adsorbed complex. It's the path's largest rise from a minimum to a later saddle. The path itself starts 0.12 eV above the latter, and no barrier between those two was calculated. In HSE06-D3(BJ), another of the path's saddles or minima gives a larger value, which is the one given.", "eV": {"r²SCAN+rVV10": 0.12, "CCSD(T) on a cluster": 0.24, "HSE06-D3(BJ)": 0.14, "rev-vdW-DF2": 0.12, "RPBE": 0.14, "ωB97M-V on a cluster": 0.2}, "agreement": "The slab's 3 methods with dispersion span 0.02 eV, or 17% of r²SCAN+rVV10's value.", "zero_point_term_to_add_eV": {"r²SCAN+rVV10": -0.06}}, {"quantity": "saddle's energy from the gas", "definition": "The energy of saddle 1 less that of the reactants apart. It's negative where the saddle lies below the gas's level.", "eV": {"r²SCAN+rVV10": -1.3, "CCSD(T) on a cluster": -1.26, "HSE06-D3(BJ)": -1.42, "rev-vdW-DF2": -1.26, "RPBE": -0.01, "ωB97M-V on a cluster": -1.33}, "agreement": "The slab's 3 methods with dispersion agree on the sign, and span 0.16 eV, or 12% of r²SCAN+rVV10's value.", "zero_point_term_to_add_eV": {"r²SCAN+rVV10": 0.05}}, {"quantity": "reverse barrier", "definition": "The energy of saddle 1 less that of the path's end. It's the largest such rise on the way back from the path's end.", "eV": {"r²SCAN+rVV10": 1.1, "CCSD(T) on a cluster": 1.19, "HSE06-D3(BJ)": 1.09, "rev-vdW-DF2": 0.94, "RPBE": 0.85, "ωB97M-V on a cluster": 1.2}, "agreement": "The slab's 3 methods with dispersion span 0.16 eV, or 15% of r²SCAN+rVV10's value.", "zero_point_term_to_add_eV": {"r²SCAN+rVV10": -0.12}}, {"quantity": "largest rise", "definition": "Each method's own largest rise from one state to a later one, between the reactants and the products, among the states that it calculated. In r²SCAN+rVV10 it's from the path's end to the products apart.", "eV": {"r²SCAN+rVV10": 1.2, "CCSD(T) on a cluster": 1.26, "HSE06-D3(BJ)": 1.26, "rev-vdW-DF2": 1.14, "RPBE": 0.32, "ωB97M-V on a cluster": 1.3}, "agreement": "The slab's 3 methods with dispersion span 0.12 eV, or 10% of r²SCAN+rVV10's value.", "zero_point_term_to_add_eV": {"r²SCAN+rVV10": -0.11}}, {"quantity": "adsorption energy", "definition": "The energy of the adsorbed complex less that of the reactants apart. It's negative where the gas binds, before it reacts. Only places near the reacting sites were searched.", "eV": {"r²SCAN+rVV10": -1.42, "CCSD(T) on a cluster": -1.51, "HSE06-D3(BJ)": -1.55, "rev-vdW-DF2": -1.38, "RPBE": -0.15, "ωB97M-V on a cluster": -1.53}, "agreement": "The slab's 3 methods with dispersion agree on the sign, and span 0.17 eV, or 12% of r²SCAN+rVV10's value. RPBE, without dispersion, has the same sign as r²SCAN+rVV10.", "zero_point_term_to_add_eV": {"r²SCAN+rVV10": 0.11}}, {"quantity": "reaction energy", "definition": "The energy of the products apart less that of the reactants apart. It's negative where the step releases energy. The surface after was relaxed from this path's end, and may not be in its lowest form.", "eV": {"r²SCAN+rVV10": -1.21, "CCSD(T) on a cluster": -1.19, "HSE06-D3(BJ)": -1.25, "rev-vdW-DF2": -1.06, "RPBE": -0.54, "ωB97M-V on a cluster": -1.23}, "agreement": "The slab's 3 methods with dispersion agree on the sign, and span 0.19 eV, or 16% of r²SCAN+rVV10's value. RPBE, without dispersion, has the same sign as r²SCAN+rVV10.", "zero_point_term_to_add_eV": {"r²SCAN+rVV10": 0.06}}, {"quantity": "reaction energy before anything leaves", "definition": "The energy of the path's end less that of the reactants apart.", "eV": {"r²SCAN+rVV10": -2.4, "CCSD(T) on a cluster": -2.45, "HSE06-D3(BJ)": -2.51, "rev-vdW-DF2": -2.2, "RPBE": -0.86, "ωB97M-V on a cluster": -2.53}, "agreement": "The slab's 3 methods with dispersion agree on the sign, and span 0.31 eV, or 13% of r²SCAN+rVV10's value. RPBE, without dispersion, has the same sign as r²SCAN+rVV10.", "zero_point_term_to_add_eV": {"r²SCAN+rVV10": 0.17}}, {"quantity": "desorption energy of what leaves", "definition": "The energy of the products apart less that of the path's end. It includes the surface's relaxation afterwards, and no barrier to it was searched for.", "eV": {"r²SCAN+rVV10": 1.2, "CCSD(T) on a cluster": 1.26, "HSE06-D3(BJ)": 1.26, "rev-vdW-DF2": 1.14, "RPBE": 0.32, "ωB97M-V on a cluster": 1.3}, "agreement": "The slab's 3 methods with dispersion agree on the sign, and span 0.12 eV, or 10% of r²SCAN+rVV10's value. RPBE, without dispersion, has the same sign as r²SCAN+rVV10.", "zero_point_term_to_add_eV": {"r²SCAN+rVV10": -0.11}}], "rate_constants": {"about": "log₁₀ of rates in s⁻¹ over one saddle at one site, by harmonic transition-state theory. Each takes its method's energies, and r²SCAN+rVV10's quantum vibrations of the atoms that the zero-point terms cover, with those under 50 cm⁻¹ raised to that. The spread is that of the methods with dispersion. It isn't the whole error, since tunnelling, other paths, anharmonic motion and the other atoms' entropy are left out. None is given where a barrier is too low for the theory, or from a molecule that the method binds by under 3kT. They haven't been checked against measurements, and aren't rates of growth or etching.", "tables": [{"of": "From the adsorbed complex over saddle 1. The molecule can desorb instead, so this doesn't rank gases by how readily they react. Another stretch of the step rises by more than this barrier, so the whole step can be slower.", "rates": [{"celsius": 100, "log10_per_second": {"r²SCAN+rVV10": 11.7, "CCSD(T) on a cluster": 10.0, "HSE06-D3(BJ)": 11.6, "rev-vdW-DF2": 11.7, "RPBE": null, "ωB97M-V on a cluster": 10.5}, "spread_in_decades": 1.7}, {"celsius": 200, "log10_per_second": {"r²SCAN+rVV10": 11.8, "CCSD(T) on a cluster": 10.5, "HSE06-D3(BJ)": 11.7, "rev-vdW-DF2": 11.8, "RPBE": null, "ωB97M-V on a cluster": 10.9}, "spread_in_decades": 1.3}, {"celsius": 300, "log10_per_second": {"r²SCAN+rVV10": 11.9, "CCSD(T) on a cluster": 10.8, "HSE06-D3(BJ)": 11.8, "rev-vdW-DF2": 11.9, "RPBE": null, "ωB97M-V on a cluster": 11.2}, "spread_in_decades": 1.1}, {"celsius": 400, "log10_per_second": {"r²SCAN+rVV10": 12.0, "CCSD(T) on a cluster": 11.0, "HSE06-D3(BJ)": 11.9, "rev-vdW-DF2": 11.9, "RPBE": null, "ωB97M-V on a cluster": 11.3}, "spread_in_decades": 1.0}]}, {"of": "Backwards from the path's end over saddle 1. The molecule can desorb instead, so this doesn't rank gases by how readily they react.", "rates": [{"celsius": 100, "log10_per_second": {"r²SCAN+rVV10": -1.3, "CCSD(T) on a cluster": -2.4, "HSE06-D3(BJ)": -1.1, "rev-vdW-DF2": 0.9, "RPBE": 2.2, "ωB97M-V on a cluster": -2.5}, "spread_in_decades": 3.4}, {"celsius": 200, "log10_per_second": {"r²SCAN+rVV10": 1.6, "CCSD(T) on a cluster": 0.7, "HSE06-D3(BJ)": 1.7, "rev-vdW-DF2": 3.3, "RPBE": 4.3, "ωB97M-V on a cluster": 0.6}, "spread_in_decades": 2.7}, {"celsius": 300, "log10_per_second": {"r²SCAN+rVV10": 3.4, "CCSD(T) on a cluster": 2.7, "HSE06-D3(BJ)": 3.5, "rev-vdW-DF2": 4.8, "RPBE": 5.7, "ωB97M-V on a cluster": 2.6}, "spread_in_decades": 2.2}, {"celsius": 400, "log10_per_second": {"r²SCAN+rVV10": 4.7, "CCSD(T) on a cluster": 4.1, "HSE06-D3(BJ)": 4.8, "rev-vdW-DF2": 5.9, "RPBE": 6.6, "ωB97M-V on a cluster": 4.0}, "spread_in_decades": 1.9}]}]}, "notes": ["A separate search over sites and conformers found no product of this equation alone that lies more than 0.05 eV below this path's.", "HSE06-D3(BJ)'s exact exchange is on VASP's coarser grid (PRECFOCK = Fast). "], "states": {"about": "All of these are r²SCAN+rVV10's, unless a key names another method. An atom's number is its place in the cell, and a bonded neighbour is any atom within about 1.3 times the sum of the covalent radii, which at a saddle can be a mere contact. Energies count from the surface before the step, with any arriving gas far away. An imaginary wavenumber is from DFT's curvature along a direction that the optimiser's model gave, so its size is roughly a lower limit. Stiff vibrations are the harmonic ones above 1300 cm⁻¹, of the atoms around the reacting bonds alone. A slab's gap and edges are those of the whole thin slab at its k-points, surface states and underside included, so they aren't the material's own. Where a molecule has no bound empty level, its LUMO is a state of its box. The dipole is the whole cell's, and is positive where its positive end is on top. Bader's charges are from VASP's smooth valence density, in basins that critic2 found, and in tests lay up to 0.23 e from those of our DFT code (about 6% of Si's, and 10% of H's). ", "in_order": [{"state": "the surface before the step", "is": "a minimum", "lengths_Å": {"O98–H102": 0.97}, "stiff_vibrations_per_cm": [3705], "bonded_neighbours_Å": {"O98": "H102 0.97, Si74 1.63", "H102": "O98 0.97"}, "bader_charges_e": {"O98": -1.49, "H102": 0.69}, "gap_eV": {"r²SCAN+rVV10": 6.71, "HSE06-D3(BJ)": 7.75}, "band_edges_from_the_vacuum_eV": {"r²SCAN+rVV10": {"highest_filled": -8.31, "lowest_empty": -1.59}, "HSE06-D3(BJ)": {"highest_filled": -9.19, "lowest_empty": -1.44}}, "dipole_e_Å": -0.1}, {"state": "the first arriving gas", "is": "a molecule of SiH₂I₂", "lengths_Å": {"Si113–I117": 2.43}, "stiff_vibrations_per_cm": [2241, 2260], "bonded_neighbours_Å": {"I117": "Si113 2.43"}, "bader_charges_e": {"Si113": 2.34, "I117": -0.56}, "homo_lumo_gap_eV": {"r²SCAN+rVV10": 4.9, "HSE06-D3(BJ)": 5.48}}, {"state": "the second arriving gas", "is": "a molecule of CH₅N", "bonded_neighbours_Å": {"N119": "H124 1.01, H123 1.01, C118 1.46"}, "bader_charges_e": {"N119": -1.16}, "homo_lumo_gap_eV": {"r²SCAN+rVV10": 5.5, "HSE06-D3(BJ)": 6.0}}, {"state": "the adsorbed complex", "is": "a minimum off the path, the lowest that was found with the gas whole, which may lie at another site", "energy_eV": -1.42, "lengths_Å": {"Si113–I117": 2.47, "N119–H110": 1.52, "I117–H111": 2.74}, "bonded_neighbours_Å": {"H110": "O106 1.06", "H111": "O107 0.97", "I117": "Si113 2.47", "N119": "H123 1.02, H124 1.02, C118 1.48"}, "bader_charges_e": {"H110": 0.64, "H111": 0.67, "Si113": 2.34, "I117": -0.55, "N119": -1.23, "sum over the atoms from the gas": 0.17}, "gap_eV": {"r²SCAN+rVV10": 4.85, "HSE06-D3(BJ)": 5.5}, "dipole_e_Å": 0.23}, {"state": "the path's start", "is": "a minimum", "energy_eV": -1.3, "lengths_Å": {"Si113–O98": 2.76, "O98–H102": 1.07, "Si113–I117": 2.45, "H102–N119": 1.51, "H102–I117": 3.42}}, {"state": "saddle 1", "is": "a saddle", "energy_eV": -1.3, "lengths_Å": {"Si113–O98": 2.58, "O98–H102": 1.12, "Si113–I117": 2.46, "H102–N119": 1.41, "H102–I117": 3.34}, "angles_deg": {"H102–O98–Si113": 105, "I117–Si113–O98": 85}, "bonded_neighbours_Å": {"O98": "H102 1.12, Si74 1.61", "H102": "O98 1.12", "I117": "Si113 2.46", "N119": "H124 1.02, H123 1.02, C118 1.47"}, "bader_charges_e": {"O98": -1.51, "H102": 0.61, "Si113": 2.33, "I117": -0.55, "N119": -1.22}, "gap_eV": {"r²SCAN+rVV10": 4.77, "HSE06-D3(BJ)": 5.43}, "dipole_e_Å": 0.17}, {"state": "intermediate 1", "is": "a minimum", "energy_eV": -1.95, "lengths_Å": {"Si113–O98": 1.75, "O98–H102": 1.75, "Si113–I117": 2.54, "H102–N119": 1.04, "H102–I117": 3.25}, "bonded_neighbours_Å": {"O98": "Si74 1.62, Si113 1.75", "H102": "N119 1.04", "I117": "Si113 2.54", "N119": "H124 1.02, H123 1.04, H102 1.04, C118 1.48"}, "bader_charges_e": {"O98": -1.64, "H102": 0.56, "Si113": 2.51, "I117": -0.57, "N119": -1.27}, "gap_eV": {"r²SCAN+rVV10": 3.59, "HSE06-D3(BJ)": 4.22}, "dipole_e_Å": -0.27}, {"state": "saddle 2", "is": "a saddle", "energy_eV": -1.85, "lengths_Å": {"Si113–O98": 1.74, "O98–H102": 1.8, "Si113–I117": 2.68, "H102–N119": 1.04, "H102–I117": 3.21}, "angles_deg": {"H102–O98–Si113": 111, "I117–Si113–O98": 87}, "bonded_neighbours_Å": {"O98": "Si74 1.62, Si113 1.74", "H102": "N119 1.04", "I117": "Si113 2.68", "N119": "H124 1.02, H123 1.04, H102 1.04, C118 1.48"}, "bader_charges_e": {"O98": -1.64, "H102": 0.54, "Si113": 2.46, "I117": -0.54, "N119": -1.25}, "gap_eV": {"r²SCAN+rVV10": 3.38, "HSE06-D3(BJ)": 4.03}, "dipole_e_Å": -0.18}, {"state": "the path's end", "is": "a minimum", "energy_eV": -2.4, "lengths_Å": {"Si113–O98": 1.64, "O98–H102": 2.81, "Si113–I117": 3.96, "H102–N119": 1.02, "H102–I117": 4.11}, "bonded_neighbours_Å": {"O98": "Si74 1.63, Si113 1.64", "H102": "N119 1.02", "I117": "none", "N119": "H102 1.02, H123 1.03, H124 1.05, C118 1.48"}, "bader_charges_e": {"O98": -1.64, "H102": 0.48, "Si113": 2.66, "I117": -0.69, "N119": -1.24}, "gap_eV": {"r²SCAN+rVV10": 4.06, "HSE06-D3(BJ)": 4.64}, "dipole_e_Å": -0.16}, {"state": "the surface after the step", "is": "a minimum", "lengths_Å": {"Si113–O98": 1.61}, "stiff_vibrations_per_cm": [2249, 2264], "bonded_neighbours_Å": {"O98": "Si113 1.61, Si74 1.61"}, "bader_charges_e": {"O98": -1.64, "Si113": 2.69}, "gap_eV": {"r²SCAN+rVV10": 5.74, "HSE06-D3(BJ)": 6.37}, "band_edges_from_the_vacuum_eV": {"r²SCAN+rVV10": {"highest_filled": -7.17, "lowest_empty": -1.43}, "HSE06-D3(BJ)": {"highest_filled": -7.64, "lowest_empty": -1.27}}, "dipole_e_Å": 0.05}, {"state": "the leaving gas", "is": "a molecule of CH₆NI", "lengths_Å": {"H102–N119": 1.15, "H102–I117": 2.06}, "bonded_neighbours_Å": {"H102": "N119 1.15, I117 2.06", "I117": "H102 2.06", "N119": "H124 1.02, H123 1.02, H102 1.15, C118 1.48"}, "bader_charges_e": {"H102": 0.44, "I117": -0.72, "N119": -1.18}, "homo_lumo_gap_eV": {"r²SCAN+rVV10": 3.98, "HSE06-D3(BJ)": 4.07}}]}, "structures": {"about": "Positions in Å of the reacting groups and the atoms that hold them, with the vacuum along +z. The slab is periodic in its plane, so two bonded atoms may be printed a cell apart. The minima and saddles are r²SCAN+rVV10's."}, "run_times": ["search for the step's paths with the learned potential PET-MAD and D3(BJ) (124 atoms): 6,676 s on 16 vCPUs (AMD EPYC).", "first guesses at the step's saddles with the learned potential PET-MAD and D3(BJ) (124 atoms): 716 s on 16 vCPUs (AMD EPYC).", "searches for saddles and their ends with a learned potential, and not DFT, 3 runs (124 atoms): 44 to 311 s each on one shared H100.", "relaxations with a learned potential, and not DFT, 2 runs (115 to 124 atoms): 30 to 38 s each on one shared H100.", "checks of the proposed structures with the learned potential PET-MAD and D3(BJ), 2 runs (124 atoms): 58 to 414 s each on 8 vCPUs (AMD EPYC).", "search for the lowest product with the learned potential PET-MAD and D3(BJ) (124 atoms): 365 s on 16 vCPUs (Intel Xeon).", "single points of a molecule or a capped cluster in HSE06-D3(BJ), ωB97M-V, r²SCAN+rVV10, in a triple-zeta basis, in PySCF, 10 runs (5 to 18 atoms): 33 to 187 s each on 8 vCPUs (AMD EPYC, Intel Xeon).", "CCSD(T) of a molecule or a capped cluster in a triple-zeta basis, with MP2 in a quadruple-zeta one, in PySCF, 5 runs (5 to 9 atoms): 12 to 156 s each on 8 vCPUs (AMD EPYC, Intel Xeon).", "CCSD(T) of a molecule or a capped cluster in a triple-zeta basis, with MP2 in a quadruple-zeta one, in PySCF, 5 runs (18 atoms): 729 to 1,062 s each on 16 vCPUs (AMD EPYC, Intel Xeon)."]}